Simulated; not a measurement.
{"formula": "CdZnSe2", "space_group": "I-42d", "property": "point defect", "of": {"defect": "Li on Cd's site"}, "method": {"name": "r²SCAN+rVV10 supercell at one k-point, searched from several starting structures in PBEsol, corrected for its size, and set against HSE06's band edges", "program": "VASP 6.6.1, with our DFT code for the band edges and the permittivity, and pydefect 0.10.1 for the correction", "known_error": "Twenty-four acceptors' levels were 0.26 eV from measured ones on average, and mostly too deep; formation energies were 0.5 eV off for Schottky and Frenkel pairs, nearly all in halides, and a like calculation of neutral oxygen vacancies was 0.8 eV off."}, "notes": ["Charges from +1 to −1 were calculated, in a supercell of 48 atoms whose images lie 11.0 Å apart. There, at one mean-value k-point, away from Γ, VASP relaxed ten defect structures with PBEsol, and then, with r²SCAN+rVV10, the best at each charge that the defect held. A relaxation stops, often at its first step in the second functional, once it is predicted to gain under 4 meV more in the first or 8 meV in the second, and that gain is counted. One that runs out of steps may have up to 50 meV left. The size correction (after Kumagai and Oba) uses a static permittivity of 9.7.", "Only the nearest neighbours are listed, so longer bonds may be left out.", "The remaining notes are on the crystal's structure and ground state.", "The gap in r²SCAN+rVV10 is typically 20 to 30% too narrow, by our tests."], "structure": {"cell": {"a": 5.895, "c": 11.604}, "sites": [["Cd", "4a", 0, 0, 0], ["Zn", "4b", 0, 0, 0.5], ["Se", "8d", 0.278, 0.25, 0.125]], "relaxed_in": "r²SCAN+rVV10", "starting_structure": "a calculated one from the Alexandria database"}, "values": {"host_band_gap_eV": 1.9, "stable_charges": [0, -1], "transition_levels": [{"charges": "0/-1", "above_valence_band_eV": 0.07, "below_conduction_band_eV": 1.83, "kind": "shallow acceptor"}], "formation_energy_with_fermi_level_at_valence_band_top_eV": {"+1": 1.29, "0": 1.05, "-1": 1.12}, "formation_energy_with_fermi_level_in_mid_gap_eV": 0.17, "growth_for_these_energies": {"favours_the_defect": "most", "chemical_potentials_from_elements_at_0_K_eV": {"Li": -2.13, "Cd": -1.45}, "in_equilibrium_with": ["elemental Se", "solid CdSe from the Materials Project", "solid Li₂Se from the Materials Project"]}}, "ground_state": {"method": "r²SCAN+rVV10", "program": "our DFT code", "energy_above_hull_meV_per_atom": 4, "magnetic_order": "none"}, "notes_on_the_results": {"notes": ["Aligned by the mean electrostatic potential, HSE06's valence-band top lies 0.30 eV below r²SCAN+rVV10's, and its conduction-band bottom 0.25 eV above r²SCAN+rVV10's, whose gap is 1.35 eV with the supercell's settings. Unless it is said below, a deep level stays put while those edges move, so its depth changes by that edge's shift.", "The level (0/−1) is shallow: no deeper state of its hole was found by a search that began in PBEsol, and a hydrogen-like model with a calculated band mass of 0.49 free-electron masses binds it by roughly 0.07 eV. No positive state was found to be stable in the gap (though the crossing (+1/−1) lies only 0.09 eV inside the valence band).", "At a charge of −1, it has 4 Se at 2.53 Å, where Cd had 4 Se at 2.64 Å.", "At a charge of +1 it or the atoms near it can rearrange, but the best such structure that was found misses being stable by 0.25 eV where it comes nearest: it has 4 Se at 2.39 to 2.53 Å, where Cd had 4 Se at 2.64 Å, and lies 0.5 Å off the site, and one Se atom has moved 1.1 Å off its site, and two Se have formed a bond of 2.44 Å.", "These energies put the crystal 4 meV per atom above its competing phases of other formulas, which is within the functional's error, so it is taken as level with them, which narrows the chemical potentials' range or fixes them.", "With the Fermi level less than 0.78 eV below the conduction-band bottom its energy is below zero, so it would form until it had pushed the Fermi level back."]}, "run_times": {"this_property": ["Our DFT code, r²SCAN single point, 2 runs (8 atoms): 6 s (75 k-points) and 8 s (200 k-points) on 4 vCPUs (AMD EPYC).", "Our DFT code, r²SCAN single point with band energies, 3 runs (8 atoms): from 6 s (75 k-points, bands at 3 k-points) to 10 s (5×5×5 k-mesh, bands at 4 k-points) on 4 vCPUs (AMD EPYC), summing to 26 s.", "Our DFT code, HSE06 single point (8 atoms, 75 k-points): 26 s on 16 vCPUs (AMD EPYC).", "Our DFT code, r²SCAN DFPT Γ-point phonons, permittivity and Born charges with their ground state (8 atoms, 147 k-points, further k-points of its own for the field's response): 54 s on 16 vCPUs (AMD EPYC).", "pydefect, finite-size charge corrections, 9 runs: 2 to 3 s each on 4 vCPUs (AMD EPYC), summing to 19 s.", "Its runs, timed or not, include those on the perfect crystal, and any on an element, but not those behind its hull of competing phases."]}}